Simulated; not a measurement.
{"formula": "AuSb3Se3", "space_group": "P2_1/m", "property": "electric field gradients and quadrupole couplings", "method": {"name": "r²SCAN+rVV10", "program": "dft", "known_error": "These runs use's own PAW data, which differ from the ground state's."}, "notes": ["The gradients are for atoms at rest. Vzz is the tensor's principal value of largest size. A coupling is the size of eQVzz/h, for the isotope's tabulated quadrupole moment Q (Stone, IAEA, INDC(NDS)-0833, 2021). A site's number counts its element's sites in the structure's order.", "Spin–orbit coupling is left out, which can move the gradients at and beside Au and Sb. In our tests it moved some heavy elements' by next to nothing, and Bi's in Bi₂Se₃ by over half."], "caution": "Some of these results are doubtful; see the notes after them.", "values": {"sites": {"Au": {"Vzz_1e21_V_per_m2": -10.1, "asymmetry": 0.47, "Vzz_axis": "at 32° to its shortest bond (to Sb)", "isotope": "197Au", "quadrupole_coupling_size_MHz": 133, "highest_NQR_line_MHz": 69.2}, "Sb1": {"Vzz_1e21_V_per_m2": -9.64, "asymmetry": 0.32, "isotope": "121Sb", "quadrupole_coupling_size_MHz": 127, "highest_NQR_line_MHz": 37.3}, "Sb2": {"Vzz_1e21_V_per_m2": -18.6, "asymmetry": 0.06, "isotope": "121Sb", "quadrupole_coupling_size_MHz": 245, "highest_NQR_line_MHz": 73.4}, "Sb3": {"Vzz_1e21_V_per_m2": 7.97, "asymmetry": 0.17, "isotope": "121Sb", "quadrupole_coupling_size_MHz": 105, "highest_NQR_line_MHz": 31.2}, "Se1": {"Vzz_1e21_V_per_m2": 22.6, "asymmetry": 0.11}, "Se2": {"Vzz_1e21_V_per_m2": -38.3, "asymmetry": 0.07}, "Se3": {"Vzz_1e21_V_per_m2": 13.5, "asymmetry": 0.05}}}, "structure": {"cell": {"a": 8.109, "b": 3.951, "c": 11.399, "beta": 89.71}, "sites": [["Au", "2e", 0.1312, 0.25, 0.3709], ["Sb", "2e", 0.1162, 0.25, 0.6136], ["Sb", "2e", 0.1228, 0.25, 0.1224], ["Sb", "2e", 0.6224, 0.25, 0.6575], ["Se", "2e", 0.1312, 0.25, 0.8857], ["Se", "2e", 0.6314, 0.25, 0.3634], ["Se", "2e", 0.6251, 0.25, 0.8867]], "relaxed_in": "r²SCAN+rVV10", "starting_structure": "a calculated one from the Alexandria database"}, "ground_state": {"method": "r²SCAN+rVV10", "program": "dft", "energy_above_hull_meV_per_atom": 62, "magnetic_order": "none"}, "notes_on_the_results": {"notes": ["At Au, a coarser mesh of k-points changes the gradient by 6%.", "By Löwdin's projections in the DFT code, Au's d orbitals hold 9.60 electrons, and dxy + dx²−y² − (dxz + dyz)/2 − dz² is +0.02, with z along the axis of Vzz. These counts move charge from anions to cations, so they compare only between sites with like neighbours, and to about 0.03 electron. A positive imbalance makes Vzz more positive, but uneven p orbitals, which aren't counted, often outweigh it.", "The gradient at Au is less sure than the known error says. Those of linear gold(I) were 11 to 38% too small, and those of square-planar gold(III) up to 1.9 mm/s off, most of all where the measured one is near zero.", "At Sb1, Sb2, Sb3, Se1, Se2 and Se3, a coarser mesh of k-points may change the gradient by up to a quarter, or by 0.04 × 10²¹ V/m² where it is small."]}, "run_times": {"this_property": ["r²SCAN+rVV10 single point with electric field gradients (14 atoms, 512 k-points): 2.0 min on 16 vCPUs (Intel Xeon).", "r²SCAN+rVV10 single point with electric field gradients on a coarser k-mesh as a check (14 atoms, 264 k-points): 3.9 min on 4 vCPUs (Intel Xeon).", "r²SCAN+rVV10 single point (14 atoms, 264 k-points): 48 s on 16 vCPUs (Intel Xeon).", "Together these used 60 vCPU-minutes."]}}